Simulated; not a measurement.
{"formula": "RbCuCl3", "space_group": "C2/c", "property": "magnetic ground state among collinear orders", "method": {"name": "r²SCAN+U+rVV10 (U = 3 eV on Cu)", "program": "dft", "known_error": "It can choose the wrong order, or give one to a crystal that really has none, and on three antiferromagnets of divalent Cu in our tests, r²SCAN with a U made the strongest coupling 1.3 to 1.9 times the measured one. Its competing phases and elements may have used any of our builds. Put on one zero, their energies agreed within 0.13 meV per atom in nine of ten, but about one magnetic run in fifty ended in another state."}, "notes": ["The moments are spins alone, and a site's is that within a sphere whose radius is about 0.4 of its atom's shortest bond.", "A label such as Cl1 counts that element's sites, in the structure's order.", "In our tests on five chlorides and bromides, the gap in r²SCAN with a U was up to 1.5 eV too narrow.", "With a U, an order of the d orbitals can distort a crystal far more than it really does."], "caution": "Some of these results are doubtful; see the notes after them.", "values": {"magnetic_order": "antiferromagnetic", "kind_of_order_is_decided_in_this_method": true, "net_moment_μB_per_formula_unit": 0.0, "site_moments_μB": {"Cu": [0.59, -0.59], "Cl1": [0.15, -0.15], "Cl2": [0.08, -0.08]}, "list_of_orders": [{"order": "the ground state's order (spins opposed in none of the Cu–Cu pairs at 3.04 Å and all at 6.81 Å)", "energy_meV_per_magnetic_atom": -6.0}, {"order": "spins opposed in none of the Cu–Cu pairs at 3.04 Å and half at 6.81 Å", "energy_meV_per_magnetic_atom": -5.2}, {"order": "spins opposed in half of the Cu–Cu pairs at 3.04 Å and all at 6.81 Å", "energy_meV_per_magnetic_atom": -2.8}, {"order": "spins opposed in half of the Cu–Cu pairs at 3.04 Å and half at 6.81 Å", "energy_meV_per_magnetic_atom": -0.6}, {"order": "parallel spins", "energy_meV_per_magnetic_atom": 0}, {"order": "spins opposed in all of the Cu–Cu pairs at 3.04 Å and all at 6.81 Å", "energy_meV_per_magnetic_atom": 1.0}]}, "structure": {"cell": {"a": 6.92, "b": 11.737, "c": 6.075, "beta": 90.17}, "sites": [["Rb", "4e", 0, 0.336, 0.25], ["Cu", "4a", 0, 0, 0], ["Cl", "4e", 0, 0.8469, 0.25], ["Cl", "8f", 0.2457, 0.0847, 0.1951]], "relaxed_in": "r²SCAN+U+rVV10 (U = 3 eV on Cu)", "starting_structure": "a calculated one from the Materials Project"}, "ground_state": {"method": "r²SCAN+U+rVV10", "program": "dft", "energy_above_hull_meV_per_atom": 0}, "notes_on_the_results": {"notes": ["By their coarse meshes of k-points, the list's energies can be several meV off.", "The crystal's relaxation began in space group P6_3/mmc with 10 atoms in the primitive cell, and didn't keep that symmetry.", "Spins are parallel out to 6.08 Å, and opposed in all of the Cu–Cu pairs at 6.81 Å and in none at 6.92 Å. The spins form alternating (010) layers, 5.9 Å apart. In the usual hexagonal axes of the undistorted crystal, they are (100) layers.", "This is the lowest state found from ten collinear starts. The list's distances and energies, per Cu, are from rougher runs with fewer k-points, on the structure relaxed from parallel spins. With the full k-points, and relaxed only where that promised a gain, this state lies 6.0 meV per Cu below parallel spins. Relaxing this order promised next to no gain, so its structure is the one to which the parallel start relaxed. The list leaves out further states, from +1.6 up.", "The electrons with a U may settle in several states, and this is the lowest that a search found in this cell. The orbitals with a U have less symmetry than the starting structure, and the atoms were free to follow. A run that starts from free atoms' orbitals, with high parallel spins, ends instead in a metal. That lies 24 meV per atom above the lowest state that a search of the orbitals finds, with both on a starting guess that a learned potential had relaxed and DFT hadn't."]}}